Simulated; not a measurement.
{"material": "amorphous Sc₀.₉Zn₀.₁O₁.₄₅ on GaN", "family": "amorphous insulators on GaN and silicon carbide", "design": {"channel": "GaN", "host": "Sc", "guest": "Zn", "share": 0.1, "nitrogen": 0}, "what": "one periodic stack of partly crystallised Sc₀.₉Zn₀.₁O₁.₄₅ and GaN(0001), with two interfaces", "formula": "Ga120Sc42Zn5H18N120O77", "method": "Quenched from the melt with the learned potential PET-MAD, and partly relaxed in r²SCAN with the channel's inner planes held. The barriers use this stack's line-up, HSE06 edges for the channel, and dielectric-dependent PBE0 edges for the vibrating glass. The channel is two mirrored halves, whose backs are capped with hydrogen and face each other across a gap.", "check_against_measurements": {"summary": "Barriers for holes were compared with 18 photoemission values from three groups, mostly of simple oxides on GaN. A change of insulator within one group's values was 0.63 eV off, against 1.03 eV for predicting no change, but among the metal oxides alone it was hardly better than predicting no change. Barriers for electrons failed the same check (1.6 eV off, no better than no change), and oxynitrides, the interface's own dipole and the other properties are unchecked.", "properties": {"barrier for holes": {"bar": "missed, with an error in a change of 0.63 eV, where 0.5 was allowed and predicting no change gives 1.03", "least_change_taken_as_resolved": "0.65 eV"}}, "failed": {"barrier for electrons": "an error in a change of 1.63 eV, against a bar of 0.50 and 1.60 for predicting no change"}}, "known_limit": "Against 12 measured cases on GaN and SiC, ten of this method's conduction edges were within about 0.8 eV, as often high as low. MgO's was about 3 eV too low, and that of an oxide of Al and Ti 1.5 eV too high. So a change in the barrier for electrons between insulators was no better than predicting none.", "caveats": ["By our own rule, a cell is partly crystallised if its cations' strongest Bragg peak is over half a perfect crystal's. Glassy ones have 0.15 to 0.4 of it, and some lie between.", "The hybrid's gaps of these glasses can miss those of real films by about 2 eV either way. Silica's is 9.9 eV against a measured 8.9 (Afanas'ev and Stesmans, 2000), and MgO's barriers on GaN are 2.3 eV for holes and 0.1 for electrons, against a measured 1.2 and 2.8 (Supardan and colleagues, 2019)."], "quench_ps": 13.8, "partly_crystallised": true, "strongest_bragg_peak_of_the_cations": 0.655, "barriers_ev": {"electrons": 1.856, "holes": 0.757}, "r2scan_gap_at_one_k_point_ev": 2.227, "largest_force_left_ev_angstrom": 0.062, "structure_from_learned_potential": {"lattice_angstrom": [[9.567, 5.524, 0.0], [-9.567, 5.524, 0.0], [0.0, 0.0, 46.623]], "sites_fractional": [["Ga", 0.0027, 0.5026, 0.6017], ["Ga", 0.1709, 0.8407, 0.6018], ["Ga", 0.0033, 0.0042, 0.6022], ["Ga", 0.1702, 0.3357, 0.6008], ["Ga", 0.3369, 0.6694, 0.594], ["Ga", 0.3406, 0.1715, 0.6022], ["Ga", 0.508, 0.5032, 0.6037], ["Ga", 0.6711, 0.837, 0.602], ["Ga", 0.5064, 0.0063, 0.6014], ["Ga", 0.6714, 0.3382, 0.6025], ["Ga", 0.838, 0.6718, 0.6016], ["Ga", 0.8403, 0.1723, 0.6015], ["N", 0.1699, 0.6715, 0.5882], ["N", 0.3392, 0.0046, 0.5878], ["N", 0.1719, 0.1686, 0.5881], ["N", 0.3406, 0.5034, 0.5883], ["N", 0.5039, 0.8376, 0.5877], ["N", 0.5051, 0.3374, 0.5882], ["N", 0.6702, 0.67, 0.5881], ["N", 0.8368, 0.0037, 0.5882], ["N", 0.6728, 0.1722, 0.588], ["N", 0.837, 0.5042, 0.588], ["N", 0.0035, 0.838, 0.5877], ["N", 0.0053, 0.3385, 0.5872], ["Ga", 0.1649, 0.6671, 0.5454], ["Ga", 0.3341, 0.0009, 0.5462], ["Ga", 0.1673, 0.166, 0.5463], ["Ga", 0.3347, 0.4984, 0.5455], ["Ga", 0.5027, 0.8359, 0.5452], ["Ga", 0.5007, 0.3337, 0.5464], ["Ga", 0.6671, 0.6667, 0.5464], ["Ga", 0.8343, 0.0007, 0.5463], ["Ga", 0.6679, 0.1682, 0.5462], ["Ga", 0.8331, 0.5003, 0.5463], ["Ga", 1.0, 0.8341, 0.5461], ["Ga", 0.0002, 0.3336, 0.5458], ["N", 0.0, 0.5, 0.5324], ["N", 0.1667, 0.8333, 0.5324], ["N", 0.0, 0.0, 0.5324], ["N", 0.1667, 0.3333, 0.5324], ["N", 0.3333, 0.6667, 0.5324], ["N", 0.3333, 0.1667, 0.5324], ["N", 0.5, 0.5, 0.5324], ["N", 0.6667, 0.8333, 0.5324], ["N", 0.5, 0.0, 0.5324], ["N", 0.6667, 0.3333, 0.5324], ["N", 0.8333, 0.6667, 0.5324], ["N", 0.8333, 0.1667, 0.5324], ["Ga", 0.0, 0.5, 0.4904], ["Ga", 0.1667, 0.8333, 0.4904], ["Ga", 0.0, 0.0, 0.4904], ["Ga", 0.1667, 0.3333, 0.4904], ["Ga", 0.3333, 0.6667, 0.4904], ["Ga", 0.3333, 0.1667, 0.4904], ["Ga", 0.5, 0.5, 0.4904], ["Ga", 0.6667, 0.8333, 0.4904], ["Ga", 0.5, 0.0, 0.4904], ["Ga", 0.6667, 0.3333, 0.4904], ["Ga", 0.8333, 0.6667, 0.4904], ["Ga", 0.8333, 0.1667, 0.4904], ["N", 0.1667, 0.6667, 0.4767], ["N", 0.3333, 1.0, 0.4767], ["N", 0.1667, 0.1667, 0.4767], ["N", 0.3333, 0.5, 0.4767], ["N", 0.5, 0.8333, 0.4767], ["N", 0.5, 0.3333, 0.4767], ["N", 0.6667, 0.6667, 0.4767], ["N", 0.8333, 1.0, 0.4767], ["N", 0.6667, 0.1667, 0.4767], ["N", 0.8333, 0.5, 0.4767], ["N", 0.0, 0.8333, 0.4767], ["N", 1.0, 0.3333, 0.4767], ["Ga", 0.1667, 0.6667, 0.4347], ["Ga", 0.3333, 1.0, 0.4347], ["Ga", 0.1667, 0.1667, 0.4347], ["Ga", 0.3333, 0.5, 0.4347], ["Ga", 0.5, 0.8333, 0.4347], ["Ga", 0.5, 0.3333, 0.4347], ["Ga", 0.6667, 0.6667, 0.4347], ["Ga", 0.8333, 1.0, 0.4347], ["Ga", 0.6667, 0.1667, 0.4347], ["Ga", 0.8333, 0.5, 0.4347], ["Ga", 0.0, 0.8333, 0.4347], ["Ga", 1.0, 0.3333, 0.4347], ["N", 0.0, 0.5, 0.4209], ["N", 0.1667, 0.8333, 0.4209], ["N", 0.0, 0.0, 0.4209], ["N", 0.1667, 0.3333, 0.4209], ["N", 0.3333, 0.6667, 0.4209], ["N", 0.3333, 0.1667, 0.4209], ["N", 0.5, 0.5, 0.4209], ["N", 0.6667, 0.8333, 0.4209], ["N", 0.5, 0.0, 0.4209], ["N", 0.6667, 0.3333, 0.4209], ["N", 0.8333, 0.6667, 0.4209], ["N", 0.8333, 0.1667, 0.4209], ["Ga", 0.0, 0.5, 0.379], ["Ga", 0.1667, 0.8333, 0.379], ["Ga", 0.0, 0.0, 0.379], ["Ga", 0.1667, 0.3333, 0.379], ["Ga", 0.3333, 0.6667, 0.379], ["Ga", 0.3333, 0.1667, 0.379], ["Ga", 0.5, 0.5, 0.379], ["Ga", 0.6667, 0.8333, 0.379], ["Ga", 0.5, 0.0, 0.379], ["Ga", 0.6667, 0.3333, 0.379], ["Ga", 0.8333, 0.6667, 0.379], ["Ga", 0.8333, 0.1667, 0.379], ["N", 0.1667, 0.6667, 0.3652], ["N", 0.3333, 1.0, 0.3652], ["N", 0.1667, 0.1667, 0.3652], ["N", 0.3333, 0.5, 0.3652], ["N", 0.5, 0.8333, 0.3652], ["N", 0.5, 0.3333, 0.3652], ["N", 0.6667, 0.6667, 0.3652], ["N", 0.8333, 1.0, 0.3652], ["N", 0.6667, 0.1667, 0.3652], ["N", 0.8333, 0.5, 0.3652], ["N", 0.0, 0.8333, 0.3652], ["N", 1.0, 0.3333, 0.3652], ["H", 0.3333, 1.0, 0.3434], ["H", 0.1667, 0.1667, 0.3434], ["H", 0.3333, 0.5, 0.3434], ["H", 0.5, 0.8333, 0.3434], ["H", 0.6667, 0.6667, 0.3434], ["H", 0.6667, 0.1667, 0.3434], ["H", 0.8333, 0.5, 0.3434], ["H", 0.0, 0.8333, 0.3434], ["H", 1.0, 0.3333, 0.3434], ["Ga", 0.0014, 0.5023, 0.9991], ["Ga", 0.1668, 0.8324, 0.9997], ["Ga", 0.0014, 0.9994, 0.9994], ["Ga", 0.1706, 0.3322, 0.0001], ["Ga", 0.3354, 0.6653, 0.9998], ["Ga", 0.3344, 0.1649, 0.9999], ["Ga", 0.5028, 0.501, 0.9994], ["Ga", 0.6674, 0.8325, 0.9994], ["Ga", 0.4991, 0.9971, 0.9999], ["Ga", 0.6677, 0.3356, 0.9989], ["Ga", 0.835, 0.6662, 0.9983], ["Ga", 0.8343, 0.1655, 0.007], ["N", 0.1688, 0.6665, 0.0136], ["N", 0.3335, 0.999, 0.0139], ["N", 0.1685, 0.1664, 0.014], ["N", 0.3358, 0.5002, 0.0139], ["N", 0.5005, 0.8328, 0.0139], ["N", 0.5005, 0.3329, 0.0135], ["N", 0.6695, 0.6662, 0.0134], ["N", 0.8343, 0.9988, 0.014], ["N", 0.6667, 0.1668, 0.0132], ["N", 0.8343, 0.4985, 0.0134], ["N", 0.9997, 0.8314, 0.0135], ["N", 0.0023, 0.334, 0.0132], ["Ga", 0.1674, 0.6672, 0.0554], ["Ga", 0.3328, 0.9997, 0.0556], ["Ga", 0.1672, 0.1665, 0.0555], ["Ga", 0.3344, 0.5006, 0.0555], ["Ga", 0.5, 0.833, 0.0555], ["Ga", 0.4998, 0.3335, 0.0553], ["Ga", 0.6673, 0.6662, 0.0551], ["Ga", 0.8335, 0.9978, 0.0563], ["Ga", 0.6648, 0.1669, 0.0561], ["Ga", 0.8335, 0.5002, 0.0551], ["Ga", 0.9998, 0.8324, 0.0552], ["Ga", 0.0023, 0.3355, 0.0561], ["N", 0.0, 0.5, 0.0694], ["N", 0.1667, 0.8333, 0.0694], ["N", 0.0, 0.0, 0.0694], ["N", 0.1667, 0.3333, 0.0694], ["N", 0.3333, 0.6667, 0.0694], ["N", 0.3333, 0.1667, 0.0694], ["N", 0.5, 0.5, 0.0694], ["N", 0.6667, 0.8333, 0.0694], ["N", 0.5, 0.0, 0.0694], ["N", 0.6667, 0.3333, 0.0694], ["N", 0.8333, 0.6667, 0.0694], ["N", 0.8333, 0.1667, 0.0694], ["Ga", 0.0, 0.5, 0.1114], ["Ga", 0.1667, 0.8333, 0.1114], ["Ga", 0.0, 0.0, 0.1114], ["Ga", 0.1667, 0.3333, 0.1114], ["Ga", 0.3333, 0.6667, 0.1114], ["Ga", 0.3333, 0.1667, 0.1114], ["Ga", 0.5, 0.5, 0.1114], ["Ga", 0.6667, 0.8333, 0.1114], ["Ga", 0.5, 0.0, 0.1114], ["Ga", 0.6667, 0.3333, 0.1114], ["Ga", 0.8333, 0.6667, 0.1114], ["Ga", 0.8333, 0.1667, 0.1114], ["N", 0.1667, 0.6667, 0.1251], ["N", 0.3333, 1.0, 0.1251], ["N", 0.1667, 0.1667, 0.1251], ["N", 0.3333, 0.5, 0.1251], ["N", 0.5, 0.8333, 0.1251], ["N", 0.5, 0.3333, 0.1251], ["N", 0.6667, 0.6667, 0.1251], ["N", 0.8333, 1.0, 0.1251], ["N", 0.6667, 0.1667, 0.1251], ["N", 0.8333, 0.5, 0.1251], ["N", 0.0, 0.8333, 0.1251], ["N", 1.0, 0.3333, 0.1251], ["Ga", 0.1667, 0.6667, 0.1671], ["Ga", 0.3333, 1.0, 0.1671], ["Ga", 0.1667, 0.1667, 0.1671], ["Ga", 0.3333, 0.5, 0.1671], ["Ga", 0.5, 0.8333, 0.1671], ["Ga", 0.5, 0.3333, 0.1671], ["Ga", 0.6667, 0.6667, 0.1671], ["Ga", 0.8333, 1.0, 0.1671], ["Ga", 0.6667, 0.1667, 0.1671], ["Ga", 0.8333, 0.5, 0.1671], ["Ga", 0.0, 0.8333, 0.1671], ["Ga", 1.0, 0.3333, 0.1671], ["N", 0.0, 0.5, 0.1808], ["N", 0.1667, 0.8333, 0.1808], ["N", 0.0, 0.0, 0.1808], ["N", 0.1667, 0.3333, 0.1808], ["N", 0.3333, 0.6667, 0.1808], ["N", 0.3333, 0.1667, 0.1808], ["N", 0.5, 0.5, 0.1808], ["N", 0.6667, 0.8333, 0.1808], ["N", 0.5, 0.0, 0.1808], ["N", 0.6667, 0.3333, 0.1808], ["N", 0.8333, 0.6667, 0.1808], ["N", 0.8333, 0.1667, 0.1808], ["Ga", 0.0, 0.5, 0.2228], ["Ga", 0.1667, 0.8333, 0.2228], ["Ga", 0.0, 0.0, 0.2228], ["Ga", 0.1667, 0.3333, 0.2228], ["Ga", 0.3333, 0.6667, 0.2228], ["Ga", 0.3333, 0.1667, 0.2228], ["Ga", 0.5, 0.5, 0.2228], ["Ga", 0.6667, 0.8333, 0.2228], ["Ga", 0.5, 0.0, 0.2228], ["Ga", 0.6667, 0.3333, 0.2228], ["Ga", 0.8333, 0.6667, 0.2228], ["Ga", 0.8333, 0.1667, 0.2228], ["N", 0.1667, 0.6667, 0.2366], ["N", 0.3333, 1.0, 0.2366], ["N", 0.1667, 0.1667, 0.2366], ["N", 0.3333, 0.5, 0.2366], ["N", 0.5, 0.8333, 0.2366], ["N", 0.5, 0.3333, 0.2366], ["N", 0.6667, 0.6667, 0.2366], ["N", 0.8333, 1.0, 0.2366], ["N", 0.6667, 0.1667, 0.2366], ["N", 0.8333, 0.5, 0.2366], ["N", 0.0, 0.8333, 0.2366], ["N", 1.0, 0.3333, 0.2366], ["H", 0.3333, 1.0, 0.2584], ["H", 0.1667, 0.1667, 0.2584], ["H", 0.3333, 0.5, 0.2584], ["H", 0.5, 0.8333, 0.2584], ["H", 0.6667, 0.6667, 0.2584], ["H", 0.6667, 0.1667, 0.2584], ["H", 0.8333, 0.5, 0.2584], ["H", 0.0, 0.8333, 0.2584], ["H", 1.0, 0.3333, 0.2584], ["Sc", 0.6652, 0.6789, 0.6663], ["Sc", 0.5335, 0.9884, 0.8818], ["O", 0.3671, 0.0441, 0.7456], ["O", 0.175, 0.8641, 0.6405], ["Sc", 0.2312, 0.6904, 0.8213], ["Sc", 0.5557, 0.7619, 0.8229], ["O", 0.8761, 0.1989, 0.7994], ["O", 0.4957, 0.1155, 0.8562], ["O", 0.1683, 0.3327, 0.6394], ["O", 0.6596, 0.8303, 0.6409], ["Sc", 0.1446, 0.9981, 0.9378], ["O", 0.5339, 0.4016, 0.8521], ["O", 0.8384, 0.6432, 0.9592], ["O", 0.1772, 0.3237, 0.8069], ["O", 0.5193, 0.1645, 0.6879], ["Zn", 0.0537, 0.2042, 0.7724], ["Zn", 0.5265, 0.8527, 0.6685], ["O", 0.318, 0.4833, 0.9074], ["O", 0.8393, 0.4992, 0.9097], ["Sc", 0.179, 0.0222, 0.7329], ["O", 0.1595, 0.5294, 0.8497], ["O", 0.0312, 0.027, 0.7944], ["O", 0.8511, 0.1851, 0.641], ["O", 0.3155, 0.8202, 0.8561], ["Sc", 0.5203, 0.1654, 0.9362], ["Sc", 0.1866, 0.6813, 0.7003], ["O", 0.6962, 0.5259, 0.6902], ["Sc", 0.4984, 0.2121, 0.7713], ["Sc", 0.3062, 0.6422, 0.881], ["Sc", 0.3703, 0.0204, 0.8242], ["Sc", 0.4089, 0.4011, 0.8211], ["O", 0.2021, 0.1699, 0.91], ["O", 0.0182, 0.3382, 0.908], ["Sc", 0.0293, 0.3745, 0.8224], ["O", 0.1784, 0.6691, 0.9111], ["Sc", 0.9968, 0.6583, 0.9334], ["O", 0.1619, 0.4969, 0.6938], ["Sc", 0.6918, 0.8761, 0.7189], ["O", 0.6513, 0.3298, 0.9596], ["O", 0.0002, 0.6825, 0.6906], ["O", 0.1697, 0.8331, 0.9595], ["O", 0.5558, 0.7221, 0.6938], ["O", 0.4634, 0.8036, 0.9076], ["Sc", 0.4964, 0.5094, 0.8816], ["Sc", 0.3465, 0.0013, 0.6648], ["O", 0.4863, 0.0001, 0.9605], ["O", 0.6325, 0.9371, 0.8527], ["O", 0.5184, 0.0468, 0.7929], ["O", 0.3997, 0.7455, 0.798], ["Sc", 0.2054, 0.354, 0.7181], ["O", 0.0119, 0.0058, 0.9612], ["O", 0.3543, 0.9962, 0.9085], ["O", 0.3543, 0.1803, 0.6423], ["O", 0.0065, 0.8348, 0.7486], ["O", 0.8369, 0.0199, 0.7489], ["Sc", 0.8512, 0.5145, 0.6647], ["Sc", 0.8716, 0.3629, 0.7329], ["O", 0.7008, 0.0212, 0.6884], ["Sc", 0.1869, 0.1882, 0.6642], ["O", 0.5289, 0.503, 0.6427], ["O", 0.0476, 0.8352, 0.9091], ["O", 0.4931, 0.3307, 0.9106], ["Sc", 0.5115, 0.3502, 0.6713], ["Sc", 0.1189, 0.2553, 0.8857], ["Sc", 0.8156, 0.0819, 0.8372], ["O", 0.3386, 0.3242, 0.6905], ["O", 0.5045, 0.5017, 0.9591], ["Sc", 0.8422, 0.6754, 0.7211], ["O", 0.1807, 0.0057, 0.6891], ["Sc", 0.0306, 0.3593, 0.6647], ["O", 0.37, 0.1961, 0.8069], ["Sc", 0.0575, 0.6969, 0.7682], ["Sc", 0.0121, 0.848, 0.6655], ["O", 0.8973, 0.549, 0.7445], ["Sc", 0.3999, 0.2124, 0.8738], ["Sc", 0.5262, 0.5573, 0.7589], ["O", 0.5174, 0.0146, 0.6408], ["O", 0.8485, 0.3481, 0.689], ["Sc", 0.6822, 0.5025, 0.9337], ["O", 0.3394, 0.6648, 0.9594], ["O", 0.336, 0.1633, 0.9594], ["O", 0.0212, 0.5144, 0.96], ["O", 0.8713, 0.2795, 0.8534], ["O", 0.7158, 0.7258, 0.7459], ["O", 0.2787, 0.2986, 0.8575], ["O", 0.5555, 0.9237, 0.7427], ["Sc", 0.1534, 0.4814, 0.9371], ["O", 0.1703, 0.1846, 0.7423], ["O", 0.5387, 0.3911, 0.7583], ["Sc", 0.3389, 0.8298, 0.9383], ["O", 0.6875, 0.2164, 0.7493], ["O", 0.6806, 0.3437, 0.6427], ["O", 0.4512, 0.6233, 0.855], ["O", 0.3362, 0.5092, 0.7458], ["O", 0.0361, 0.3483, 0.746], ["O", 0.0059, 0.0094, 0.6424], ["Sc", 0.1455, 0.1299, 0.8274], ["Sc", 0.7119, 0.0684, 0.7741], ["O", 0.6597, 0.8294, 0.9611], ["O", 0.6574, 0.1606, 0.9063], ["Zn", 0.192, 0.5205, 0.7645], ["O", 0.2188, 0.0194, 0.8524], ["O", 0.2152, 0.8396, 0.7971], ["O", 0.002, 0.5034, 0.6408], ["O", 0.2127, 0.7144, 0.7439], ["O", 0.8447, 0.8314, 0.6918], ["O", 0.6331, 0.629, 0.9095], ["Zn", 0.8702, 0.0406, 0.6674], ["Sc", 0.6876, 0.1767, 0.665], ["O", 0.9967, 0.1168, 0.8547], ["Sc", 0.5305, 0.6926, 0.9367], ["Sc", 0.3854, 0.8744, 0.7674], ["Sc", 0.1944, 0.8753, 0.882], ["O", 0.7282, 0.9124, 0.8016], ["O", 0.5323, 0.5856, 0.8011], ["Zn", 0.5425, 0.0745, 0.7214], ["Sc", 0.8408, 0.328, 0.8939], ["Sc", 0.3358, 0.3282, 0.9384], ["O", 0.3539, 0.84, 0.6841], ["Sc", 0.863, 0.8931, 0.7737], ["O", 0.0777, 0.5445, 0.7944], ["O", 0.8488, 0.6808, 0.6414], ["O", 0.0409, 0.2042, 0.6875], ["O", 0.1893, 0.35, 0.9608]]}, "structure_after_r2scan": {"lattice_angstrom": [[9.567, 5.524, 0.0], [-9.567, 5.524, 0.0], [0.0, 0.0, 46.623]], "sites_fractional": [["Ga", 0.9993, 0.4996, 0.6022], ["Ga", 0.1675, 0.8376, 0.6021], ["Ga", 0.0002, 0.001, 0.6024], ["Ga", 0.1665, 0.3324, 0.6014], ["Ga", 0.3343, 0.6671, 0.5946], ["Ga", 0.3368, 0.1687, 0.6026], ["Ga", 0.5044, 0.5002, 0.6037], ["Ga", 0.6694, 0.8352, 0.6026], ["Ga", 0.5027, 0.0031, 0.6018], ["Ga", 0.6677, 0.3349, 0.6029], ["Ga", 0.8345, 0.6685, 0.602], ["Ga", 0.8365, 0.1693, 0.6019], ["N", 0.1669, 0.6687, 0.5884], ["N", 0.3359, 0.002, 0.5881], ["N", 0.1688, 0.1661, 0.5883], ["N", 0.3369, 0.5005, 0.5885], ["N", 0.502, 0.8353, 0.588], ["N", 0.5019, 0.3345, 0.5884], ["N", 0.6673, 0.6679, 0.5884], ["N", 0.8345, 0.0017, 0.5882], ["N", 0.6692, 0.1693, 0.5882], ["N", 0.8338, 0.5013, 0.5883], ["N", 0.0003, 0.8348, 0.588], ["N", 0.0021, 0.3358, 0.5875], ["Ga", 0.1646, 0.6669, 0.5457], ["Ga", 0.3337, 0.0008, 0.5465], ["Ga", 0.1669, 0.1658, 0.5465], ["Ga", 0.3342, 0.498, 0.5457], ["Ga", 0.5024, 0.8357, 0.5455], ["Ga", 0.5004, 0.3333, 0.5467], ["Ga", 0.6669, 0.6666, 0.5467], ["Ga", 0.834, 0.0005, 0.5465], ["Ga", 0.6675, 0.1678, 0.5465], ["Ga", 0.8327, 0.5, 0.5465], ["Ga", 0.9995, 0.8336, 0.5464], ["Ga", 0.9999, 0.3334, 0.5462], ["N", 0.0, 0.5, 0.5324], ["N", 0.1667, 0.8333, 0.5324], ["N", 0.0, 0.0, 0.5324], ["N", 0.1667, 0.3333, 0.5324], ["N", 0.3333, 0.6667, 0.5324], ["N", 0.3333, 0.1667, 0.5324], ["N", 0.5, 0.5, 0.5324], ["N", 0.6667, 0.8333, 0.5324], ["N", 0.5, 0.0, 0.5324], ["N", 0.6667, 0.3333, 0.5324], ["N", 0.8333, 0.6667, 0.5324], ["N", 0.8333, 0.1667, 0.5324], ["Ga", 0.0, 0.5, 0.4904], ["Ga", 0.1667, 0.8333, 0.4904], ["Ga", 0.0, 0.0, 0.4904], ["Ga", 0.1667, 0.3333, 0.4904], ["Ga", 0.3333, 0.6667, 0.4904], ["Ga", 0.3333, 0.1667, 0.4904], ["Ga", 0.5, 0.5, 0.4904], ["Ga", 0.6667, 0.8333, 0.4904], ["Ga", 0.5, 0.0, 0.4904], ["Ga", 0.6667, 0.3333, 0.4904], ["Ga", 0.8333, 0.6667, 0.4904], ["Ga", 0.8333, 0.1667, 0.4904], ["N", 0.1667, 0.6667, 0.4767], ["N", 0.3333, 1.0, 0.4767], ["N", 0.1667, 0.1667, 0.4767], ["N", 0.3333, 0.5, 0.4767], ["N", 0.5, 0.8333, 0.4767], ["N", 0.5, 0.3333, 0.4767], ["N", 0.6667, 0.6667, 0.4767], ["N", 0.8333, 1.0, 0.4767], ["N", 0.6667, 0.1667, 0.4767], ["N", 0.8333, 0.5, 0.4767], ["N", 0.0, 0.8333, 0.4767], ["N", 1.0, 0.3333, 0.4767], ["Ga", 0.1667, 0.6667, 0.4347], ["Ga", 0.3333, 1.0, 0.4347], ["Ga", 0.1667, 0.1667, 0.4347], ["Ga", 0.3333, 0.5, 0.4347], ["Ga", 0.5, 0.8333, 0.4347], ["Ga", 0.5, 0.3333, 0.4347], ["Ga", 0.6667, 0.6667, 0.4347], ["Ga", 0.8333, 1.0, 0.4347], ["Ga", 0.6667, 0.1667, 0.4347], ["Ga", 0.8333, 0.5, 0.4347], ["Ga", 0.0, 0.8333, 0.4347], ["Ga", 1.0, 0.3333, 0.4347], ["N", 0.0, 0.5, 0.4209], ["N", 0.1667, 0.8333, 0.4209], ["N", 0.0, 0.0, 0.4209], ["N", 0.1667, 0.3333, 0.4209], ["N", 0.3333, 0.6667, 0.4209], ["N", 0.3333, 0.1667, 0.4209], ["N", 0.5, 0.5, 0.4209], ["N", 0.6667, 0.8333, 0.4209], ["N", 0.5, 0.0, 0.4209], ["N", 0.6667, 0.3333, 0.4209], ["N", 0.8333, 0.6667, 0.4209], ["N", 0.8333, 0.1667, 0.4209], ["Ga", 0.0, 0.5, 0.379], ["Ga", 0.1667, 0.8333, 0.379], ["Ga", 0.0, 0.0, 0.379], ["Ga", 0.1667, 0.3333, 0.379], ["Ga", 0.3333, 0.6667, 0.379], ["Ga", 0.3333, 0.1667, 0.379], ["Ga", 0.5, 0.5, 0.379], ["Ga", 0.6667, 0.8333, 0.379], ["Ga", 0.5, 0.0, 0.379], ["Ga", 0.6667, 0.3333, 0.379], ["Ga", 0.8333, 0.6667, 0.379], ["Ga", 0.8333, 0.1667, 0.379], ["N", 0.1667, 0.6667, 0.3652], ["N", 0.3333, 1.0, 0.3652], ["N", 0.1667, 0.1667, 0.3652], ["N", 0.3333, 0.5, 0.3652], ["N", 0.5, 0.8333, 0.3652], ["N", 0.5, 0.3333, 0.3652], ["N", 0.6667, 0.6667, 0.3652], ["N", 0.8333, 1.0, 0.3652], ["N", 0.6667, 0.1667, 0.3652], ["N", 0.8333, 0.5, 0.3652], ["N", 0.0, 0.8333, 0.3652], ["N", 1.0, 0.3333, 0.3652], ["H", 0.3333, 1.0, 0.3434], ["H", 0.1667, 0.1667, 0.3434], ["H", 0.3333, 0.5, 0.3434], ["H", 0.5, 0.8333, 0.3434], ["H", 0.6667, 0.6667, 0.3434], ["H", 0.6667, 0.1667, 0.3434], ["H", 0.8333, 0.5, 0.3434], ["H", 0.0, 0.8333, 0.3434], ["H", 1.0, 0.3333, 0.3434], ["Ga", 0.9985, 0.5018, 0.9995], ["Ga", 0.1632, 0.832, 0.9995], ["Ga", 0.999, 0.9988, 0.9994], ["Ga", 0.1678, 0.332, 0.0001], ["Ga", 0.3324, 0.6645, 0.9996], ["Ga", 0.3308, 0.1642, 0.9997], ["Ga", 0.4993, 0.5, 0.9992], ["Ga", 0.6641, 0.8312, 0.999], ["Ga", 0.4955, 0.9959, 0.9999], ["Ga", 0.6644, 0.3346, 0.999], ["Ga", 0.8313, 0.6648, 0.9983], ["Ga", 0.832, 0.165, 0.0066], ["N", 0.1666, 0.6666, 0.0136], ["N", 0.3303, 0.9987, 0.0138], ["N", 0.1659, 0.1661, 0.014], ["N", 0.3334, 0.4999, 0.0139], ["N", 0.4978, 0.8321, 0.0138], ["N", 0.4973, 0.3321, 0.0135], ["N", 0.6663, 0.6653, 0.0133], ["N", 0.8315, 0.9979, 0.0138], ["N", 0.664, 0.1657, 0.0131], ["N", 0.8313, 0.4976, 0.0135], ["N", 0.9966, 0.8303, 0.0135], ["N", 0.9999, 0.3337, 0.0133], ["Ga", 0.1674, 0.6674, 0.0552], ["Ga", 0.3323, 0.9997, 0.0554], ["Ga", 0.167, 0.1666, 0.0554], ["Ga", 0.3342, 0.5007, 0.0554], ["Ga", 0.4995, 0.8328, 0.0553], ["Ga", 0.4992, 0.3334, 0.0552], ["Ga", 0.6669, 0.666, 0.055], ["Ga", 0.8331, 0.9976, 0.0561], ["Ga", 0.6644, 0.1667, 0.0559], ["Ga", 0.833, 0.5002, 0.0551], ["Ga", 0.9994, 0.8322, 0.0551], ["Ga", 0.002, 0.3354, 0.056], ["N", 0.0, 0.5, 0.0694], ["N", 0.1667, 0.8333, 0.0694], ["N", 0.0, 0.0, 0.0694], ["N", 0.1667, 0.3333, 0.0694], ["N", 0.3333, 0.6667, 0.0694], ["N", 0.3333, 0.1667, 0.0694], ["N", 0.5, 0.5, 0.0694], ["N", 0.6667, 0.8333, 0.0694], ["N", 0.5, 0.0, 0.0694], ["N", 0.6667, 0.3333, 0.0694], ["N", 0.8333, 0.6667, 0.0694], ["N", 0.8333, 0.1667, 0.0694], ["Ga", 0.0, 0.5, 0.1114], ["Ga", 0.1667, 0.8333, 0.1114], ["Ga", 0.0, 0.0, 0.1114], ["Ga", 0.1667, 0.3333, 0.1114], ["Ga", 0.3333, 0.6667, 0.1114], ["Ga", 0.3333, 0.1667, 0.1114], ["Ga", 0.5, 0.5, 0.1114], ["Ga", 0.6667, 0.8333, 0.1114], ["Ga", 0.5, 0.0, 0.1114], ["Ga", 0.6667, 0.3333, 0.1114], ["Ga", 0.8333, 0.6667, 0.1114], ["Ga", 0.8333, 0.1667, 0.1114], ["N", 0.1667, 0.6667, 0.1251], ["N", 0.3333, 1.0, 0.1251], ["N", 0.1667, 0.1667, 0.1251], ["N", 0.3333, 0.5, 0.1251], ["N", 0.5, 0.8333, 0.1251], ["N", 0.5, 0.3333, 0.1251], ["N", 0.6667, 0.6667, 0.1251], ["N", 0.8333, 1.0, 0.1251], ["N", 0.6667, 0.1667, 0.1251], ["N", 0.8333, 0.5, 0.1251], ["N", 0.0, 0.8333, 0.1251], ["N", 1.0, 0.3333, 0.1251], ["Ga", 0.1667, 0.6667, 0.1671], ["Ga", 0.3333, 1.0, 0.1671], ["Ga", 0.1667, 0.1667, 0.1671], ["Ga", 0.3333, 0.5, 0.1671], ["Ga", 0.5, 0.8333, 0.1671], ["Ga", 0.5, 0.3333, 0.1671], ["Ga", 0.6667, 0.6667, 0.1671], ["Ga", 0.8333, 1.0, 0.1671], ["Ga", 0.6667, 0.1667, 0.1671], ["Ga", 0.8333, 0.5, 0.1671], ["Ga", 0.0, 0.8333, 0.1671], ["Ga", 1.0, 0.3333, 0.1671], ["N", 0.0, 0.5, 0.1808], ["N", 0.1667, 0.8333, 0.1808], ["N", 0.0, 0.0, 0.1808], ["N", 0.1667, 0.3333, 0.1808], ["N", 0.3333, 0.6667, 0.1808], ["N", 0.3333, 0.1667, 0.1808], ["N", 0.5, 0.5, 0.1808], ["N", 0.6667, 0.8333, 0.1808], ["N", 0.5, 0.0, 0.1808], ["N", 0.6667, 0.3333, 0.1808], ["N", 0.8333, 0.6667, 0.1808], ["N", 0.8333, 0.1667, 0.1808], ["Ga", 0.0, 0.5, 0.2228], ["Ga", 0.1667, 0.8333, 0.2228], ["Ga", 0.0, 0.0, 0.2228], ["Ga", 0.1667, 0.3333, 0.2228], ["Ga", 0.3333, 0.6667, 0.2228], ["Ga", 0.3333, 0.1667, 0.2228], ["Ga", 0.5, 0.5, 0.2228], ["Ga", 0.6667, 0.8333, 0.2228], ["Ga", 0.5, 0.0, 0.2228], ["Ga", 0.6667, 0.3333, 0.2228], ["Ga", 0.8333, 0.6667, 0.2228], ["Ga", 0.8333, 0.1667, 0.2228], ["N", 0.1667, 0.6667, 0.2366], ["N", 0.3333, 1.0, 0.2366], ["N", 0.1667, 0.1667, 0.2366], ["N", 0.3333, 0.5, 0.2366], ["N", 0.5, 0.8333, 0.2366], ["N", 0.5, 0.3333, 0.2366], ["N", 0.6667, 0.6667, 0.2366], ["N", 0.8333, 1.0, 0.2366], ["N", 0.6667, 0.1667, 0.2366], ["N", 0.8333, 0.5, 0.2366], ["N", 0.0, 0.8333, 0.2366], ["N", 1.0, 0.3333, 0.2366], ["H", 0.3333, 1.0, 0.2584], ["H", 0.1667, 0.1667, 0.2584], ["H", 0.3333, 0.5, 0.2584], ["H", 0.5, 0.8333, 0.2584], ["H", 0.6667, 0.6667, 0.2584], ["H", 0.6667, 0.1667, 0.2584], ["H", 0.8333, 0.5, 0.2584], ["H", 0.0, 0.8333, 0.2584], ["H", 1.0, 0.3333, 0.2584], ["Sc", 0.6571, 0.6712, 0.6665], ["Sc", 0.5264, 0.9839, 0.8826], ["O", 0.3514, 0.0292, 0.7456], ["O", 0.1671, 0.8553, 0.6409], ["Sc", 0.2126, 0.6678, 0.8217], ["Sc", 0.5413, 0.7549, 0.8242], ["O", 0.852, 0.1863, 0.7995], ["O", 0.475, 0.0978, 0.8566], ["O", 0.1596, 0.3242, 0.64], ["O", 0.6632, 0.8339, 0.6417], ["Sc", 0.1362, 0.9965, 0.9366], ["O", 0.5472, 0.396, 0.8524], ["O", 0.8279, 0.6375, 0.9594], ["O", 0.1534, 0.3138, 0.8025], ["O", 0.509, 0.1573, 0.6883], ["Zn", 0.0164, 0.1708, 0.7703], ["Zn", 0.5185, 0.848, 0.669], ["O", 0.3042, 0.4723, 0.9066], ["O", 0.8294, 0.4918, 0.9104], ["Sc", 0.1603, 0.002, 0.7335], ["O", 0.1478, 0.5071, 0.8514], ["O", 0.0084, 0.0112, 0.7966], ["O", 0.8405, 0.1764, 0.6414], ["O", 0.2947, 0.8035, 0.856], ["Sc", 0.5095, 0.1613, 0.9364], ["Sc", 0.1762, 0.6714, 0.7007], ["O", 0.6841, 0.5166, 0.6904], ["Sc", 0.4845, 0.1876, 0.7719], ["Sc", 0.297, 0.6377, 0.8814], ["Sc", 0.3458, 0.9966, 0.8249], ["Sc", 0.4466, 0.3854, 0.8178], ["O", 0.1958, 0.171, 0.9082], ["O", 0.0096, 0.3347, 0.9074], ["Sc", 0.0073, 0.3518, 0.8248], ["O", 0.1677, 0.664, 0.9117], ["Sc", 0.9859, 0.6531, 0.9335], ["O", 0.1509, 0.4857, 0.6945], ["Sc", 0.6794, 0.8646, 0.7195], ["O", 0.6411, 0.3243, 0.96], ["O", 0.9891, 0.6734, 0.6911], ["O", 0.1599, 0.8301, 0.9595], ["O", 0.545, 0.7143, 0.6932], ["O", 0.452, 0.7999, 0.9082], ["Sc", 0.4875, 0.4985, 0.8797], ["Sc", 0.3361, 0.9938, 0.6654], ["O", 0.4753, 0.9953, 0.9608], ["O", 0.6238, 0.9308, 0.854], ["O", 0.4988, 0.0278, 0.7933], ["O", 0.3821, 0.7272, 0.7987], ["Sc", 0.1909, 0.342, 0.719], ["O", 0.0073, 0.0037, 0.9613], ["O", 0.3393, 0.9921, 0.9088], ["O", 0.3448, 0.1734, 0.6426], ["O", 0.9876, 0.8172, 0.7504], ["O", 0.8231, 0.0043, 0.7502], ["Sc", 0.8414, 0.5052, 0.6653], ["Sc", 0.8558, 0.3469, 0.7331], ["O", 0.6899, 0.014, 0.6895], ["Sc", 0.1751, 0.1776, 0.6651], ["O", 0.5202, 0.4975, 0.6427], ["O", 0.0349, 0.8283, 0.9092], ["O", 0.4829, 0.3218, 0.9109], ["Sc", 0.5001, 0.3419, 0.6714], ["Sc", 0.1305, 0.2773, 0.8838], ["Sc", 0.8025, 0.0724, 0.837], ["O", 0.328, 0.3136, 0.6915], ["O", 0.4953, 0.4977, 0.9591], ["Sc", 0.8325, 0.6654, 0.7218], ["O", 0.1692, 0.995, 0.6894], ["Sc", 0.0209, 0.3498, 0.6652], ["O", 0.3489, 0.1678, 0.8069], ["Sc", 0.0422, 0.6735, 0.7687], ["Sc", 0.0025, 0.8385, 0.6659], ["O", 0.8787, 0.5316, 0.7444], ["Sc", 0.3839, 0.1968, 0.8747], ["Sc", 0.515, 0.5476, 0.7622], ["O", 0.5079, 0.006, 0.6412], ["O", 0.8382, 0.3396, 0.689], ["Sc", 0.6716, 0.4958, 0.9334], ["O", 0.3315, 0.6609, 0.9593], ["O", 0.3258, 0.1602, 0.9593], ["O", 0.013, 0.5106, 0.9605], ["O", 0.8407, 0.2646, 0.8536], ["O", 0.6987, 0.7095, 0.7463], ["O", 0.2913, 0.303, 0.8551], ["O", 0.5401, 0.9057, 0.7433], ["Sc", 0.1409, 0.4755, 0.9369], ["O", 0.1523, 0.1653, 0.7422], ["O", 0.523, 0.3813, 0.7742], ["Sc", 0.328, 0.8252, 0.9385], ["O", 0.6671, 0.2008, 0.7494], ["O", 0.6714, 0.3361, 0.643], ["O", 0.4484, 0.6297, 0.8581], ["O", 0.3245, 0.489, 0.7481], ["O", 0.0186, 0.3297, 0.7458], ["O", 0.9981, 0.0007, 0.6424], ["Sc", 0.1459, 0.1373, 0.825], ["Sc", 0.6914, 0.0512, 0.7749], ["O", 0.6509, 0.8246, 0.9609], ["O", 0.6461, 0.1534, 0.9073], ["Zn", 0.175, 0.4587, 0.7731], ["O", 0.2012, 0.0108, 0.8531], ["O", 0.1969, 0.8172, 0.7978], ["O", 0.9934, 0.4958, 0.6412], ["O", 0.1966, 0.7135, 0.7427], ["O", 0.8346, 0.8217, 0.6923], ["O", 0.6184, 0.617, 0.9092], ["Zn", 0.8537, 0.0252, 0.6663], ["Sc", 0.6779, 0.1691, 0.6657], ["O", 0.005, 0.1553, 0.8509], ["Sc", 0.5227, 0.6892, 0.936], ["Sc", 0.3653, 0.8516, 0.7675], ["Sc", 0.1804, 0.8652, 0.882], ["O", 0.7113, 0.9031, 0.8022], ["O", 0.5333, 0.588, 0.8037], ["Zn", 0.5217, 0.0528, 0.721], ["Sc", 0.8284, 0.3197, 0.894], ["Sc", 0.3267, 0.325, 0.9378], ["O", 0.3473, 0.8369, 0.6857], ["Sc", 0.8441, 0.8732, 0.7755], ["O", 0.0594, 0.5236, 0.7955], ["O", 0.8395, 0.6724, 0.6418], ["O", 0.0279, 0.1929, 0.6877], ["O", 0.1817, 0.3476, 0.9609]]}, "definitions": "The barrier for holes is the channel's valence edge less the insulator's, and that for electrons is the insulator's conduction edge less the channel's. By our own rule, the glass's valence edge passes over one filled level for every 20 anions, which in oxides usually puts it 0.2 to 0.7 eV under the highest, and with nitrogen can put it further. Its conduction edge passes over up to as many empty levels that are spread over fewer than ten atoms.", "run_times": ["r²SCAN and HSE06 on the channel's crystal (4 atoms): 11 s on 16 vCPUs (Intel Xeon).", "melt, quench and vibrations of the glass with PET-MAD, 6 runs (108 atoms): 1,256 to 1,383 s each on 4 vCPUs (Intel Xeon).", "r²SCAN relaxation of the glass in the DFT code, 6 runs (108 atoms): 131 to 794 s each on 16 vCPUs (AMD EPYC, Intel Xeon).", "levels of the glass in the DFT code, once with HSE06 and twice with dielectric-dependent PBE0, 6 runs (108 atoms): 281 to 437 s each on 16 vCPUs (AMD EPYC, Intel Xeon).", "melt and quench of the insulator on the channel with PET-MAD, 10 runs (292 atoms): 630 to 2,681 s each on 16 vCPUs (AMD EPYC, Intel Xeon).", "r²SCAN relaxation of the stack in the DFT code, 10 runs (382 atoms): 422 to 757 s each on 16 vCPUs (AMD EPYC, Intel Xeon)."]}